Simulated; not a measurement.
{"formula": "Ag2Al", "space_group": "Pnma", "property": "relaxed structure and formation energy", "method": {"name": "r²SCAN", "program": "dft", "known_error": "On alloys and other crystals with few anions or none in our tests, it missed measured formation enthalpies by 0.05 eV per atom and volumes by 1.5% on average. Its competing phases and elements may have used any of our builds. Put on one zero, their energies agreed within 0.13 meV per atom in nine of ten, but about one magnetic run in fifty ended in another state."}, "notes": ["The hull is built from a list of measured and predicted phases of these elements, in the same method. Most of those were relaxed by a learned potential and then loosely by DFT, which in a few left the potential's cell as it was.", "In our tests the cohesive energies of 22 transition metals missed by 0.4 eV per atom on average, and a compound carries its elements' errors in proportion.", "The states at the Fermi level are averaged over about 0.1 eV.", "A label such as Ag1 counts that element's sites, in the structure's order.", "The formation energy is relative to fcc Ag and fcc Al."], "structure": {"cell": {"a": 5.671, "b": 4.103, "c": 8.483}, "sites": [["Ag", "4c", 0.1079, 0.25, 0.2382], ["Ag", "4c", 0.1363, 0.25, 0.5786], ["Al", "4c", 0.1361, 0.25, 0.9136]], "relaxed_in": "r²SCAN", "before_relaxation": {"source": "a calculated one from the Alexandria database", "space_group": "Pnma", "cell": {"a": 5.624, "b": 4.401, "c": 8.239}, "sites": [["Ag", "4c", 0.0405, 0.25, 0.2252], ["Ag", "4c", 0.1767, 0.25, 0.5672], ["Al", "4c", 0.1846, 0.25, 0.8996]]}}, "values": {"formation_energy_eV_per_atom": -0.037, "energy_above_hull_meV_per_atom": 20, "cohesive_energy_eV_per_atom": 3.15, "band_gap_eV": 0.0, "states_at_fermi_level_per_eV_per_atom": 0.25, "unenhanced_sommerfeld_coefficient_mJ_per_K2_per_mol_of_atoms": 0.59, "density_g_per_cm3": 8.17, "volume_Å3_per_atom": 16.45, "magnetic_order": "none", "dimensions_of_bonding": 3, "is_polar": false, "nearest_neighbours_Å": {"Ag–Al": 2.76}, "neighbours": {"Ag1": "5 Al (1 at 2.76, 2 at 2.79 and 2 at 2.92 Å) and 7 Ag at 2.84 to 2.92 Å [cuboctahedron]", "Ag2": "5 Al (2 at 2.80 and 3 at 2.84 Å) and 7 Ag (2 at 2.85, 3 at 2.89 and 2 at 2.92 Å) [cuboctahedron]", "Al": "10 Ag at 2.76 to 2.92 Å and 2 Al at 2.96 Å [cuboctahedron]"}, "lowest_mixture_of_other_formulas": [{"formula": "Ag3Al", "space_group": "R3", "share_of_atoms": 0.667, "formation_energy_eV_per_atom": -0.064, "structure_is_from": "the Materials Project"}, {"formula": "AgAl", "space_group": "Pmmn", "share_of_atoms": 0.333, "formation_energy_eV_per_atom": -0.043, "structure_is_from": "Alexandria"}], "energy_above_that_mixture_meV_per_atom": 20}, "measured": ["Measured on Ag2Al (Mg type (hP2), P63/mmc): density 8.12 g/cm³."], "notes_on_the_results": {"notes": ["DFT reaches this structure both by itself and after a learned potential has taken the relaxation's first steps. No distortion of lower symmetry was looked for, except any that an order of spins or orbitals brings, so the crystal may be unstable against one.", "Another structure of this formula, one built by analogy with a form of Ag₂Ga, in space group P-62m, lies 18 meV per atom below the crystal. That structure has a formation energy of −0.055 eV per atom and 16.5 Å³ per atom, and is listed with 9 atoms in its primitive cell. On its own mesh of k-points, that structure's gap is zero in r²SCAN.", "No lower state came from starting with parallel spins."]}, "run_times": {"relaxation_and_ground_state": ["The learned potential PET-MAD, first guess at the structure, which DFT may not use (12 atoms): 14 s on 4 vCPUs (AMD EPYC).", "r²SCAN single point, 5 runs (12 atoms): from 13 s (168 k-points, light settings) to 25 s (168 k-points, spin-polarised, light settings) on 4 vCPUs (Intel Xeon), summing to 1.7 min.", "r²SCAN single point (12 atoms, 480 k-points): 10 s on 16 vCPUs (Intel Xeon).", "r²SCAN relaxation, 2 runs (12 atoms): 15 s (210 k-points, 5 steps) and 21 s (480 k-points, 4 steps) on 16 vCPUs (Intel Xeon).", "r²SCAN relaxation, 2 runs (12 atoms): 20 s (80 k-points, 5 steps) and 23 s (72 k-points, 8 steps) on 4 vCPUs (Intel Xeon).", "r²SCAN single point with band energies (12 atoms, 210 k-points, bands at 225 k-points): 7 s on 16 vCPUs (AMD EPYC).", "Together these used 25 vCPU-minutes."]}}